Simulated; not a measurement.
{"formula": "Sr2IrPt3Ge4", "space_group": "P-4m2", "property": "optical response and colour of a metal", "method": {"name": "r²SCAN", "program": "dft", "known_error": "In our tests on 21 metals, its reflectance near 633 nm missed the measured one by 4 percentage points in the median, but by 19 to 28 in copper, TiN and AuAl₂, and in an earlier test by 38 in VN."}, "notes": ["The spectrum is that of independent particles, without local fields or spin–orbit coupling. The free electrons' damping isn't calculated, but taken as 0.1 eV. The transitions between bands are smeared by 0.1 eV, and their lifetimes, which would smooth peaks and dips, are left out.", "A reflectance is a flat surface's at normal incidence, and the colour is that of its mirror reflection in daylight. They and ε are means over polarisations. The film is free-standing and has that mean ε, and the sunlight is AM1.5G. The sphere is far smaller than the wavelength, and a value for a range is a mean over photon energy.", "The lowest plasmon is taken as the first energy at which ε₁ rises through zero with an ε₂ under 2, or under 5 if that zero is sharp. The strongest peak of energy loss can lie far higher. Over 8 eV ε₁ often grazes zero, so the plasmon can be many eV wide, and another zero could have counted. Its energy hasn't been tested against measurement."], "structure": {"cell": {"a": 4.277, "c": 10.525}, "sites": [["Sr", "2g", 0, 0.5, 0.2538], ["Ir", "1a", 0, 0, 0], ["Pt", "1b", 0.5, 0.5, 0], ["Pt", "2g", 0, 0.5, 0.6276], ["Ge", "1c", 0.5, 0.5, 0.5], ["Ge", "1d", 0, 0, 0.5], ["Ge", "2g", 0, 0.5, 0.8701]], "relaxed_in": "r²SCAN", "starting_structure": "a calculated one from the Alexandria database"}, "values": {"unscreened_plasma_energy_of_free_electrons_eV": 4.21, "least_unscreened_plasma_energy_over_polarisations_eV": 1.7, "polarisation_of_plasmon_and_onset": "across c", "lowest_plasmon_eV": 14.55, "interband_onset_eV": null, "reflectance_percent": {"450 nm": 45, "550 nm": 60, "633 nm": 61, "650 nm": 61}, "permittivity_at_633_nm": {"ε1": -7.5, "ε2": 17}, "interband_ε2": {"0.5 eV": 51, "0.75 eV": 50, "1 eV": 31, "1.25 eV": 31, "1.5 eV": 29, "2 eV": 16, "3 eV": 7.1, "5 eV": 6.1}, "plasmonic_quality_−ε1/ε2_at_633_nm": 0.45, "colour_CIELAB": {"L*": 81, "a*": -4, "b*": 13, "C*": 14}, "sunlight_absorbed_by_an_opaque_piece_percent": 39, "daylight_through_a_10_nm_film_percent": 32, "width_of_hyperbolic_range_eV": 0.06, "absorption_of_a_small_sphere_in_water_um2_per_um3": {"400 to 700 nm": 26, "700 to 1350 nm": 5.2}, "mean_interband_ε2_from_800_to_2500_nm": 38}, "ground_state": {"method": "r²SCAN", "program": "dft", "energy_above_hull_meV_per_atom": 19, "magnetic_order": "none"}, "notes_on_the_results": {"notes": ["The free electrons' plasma energy is 4.21 eV (5.0 across c and 1.7 along c). The plasmon is given for light polarised across c, where the crystal conducts best. That polarisation's ε₁ first rises through zero at 3.43 eV, but with an ε₂ of 6.6 that is too damped to count as a plasmon. The lowest zero that is sharp, or has little loss, is the plasmon at 14.55 eV.", "Up to 8 eV, the mean ε₂ of the transitions between bands has local peaks of 52 at 0.6 eV, 7.5 at 4.0 eV and 7.4 at 6.0 eV. For light polarised across c, the ε₂ of the transitions between bands is already over 1 at 0.3 eV, the lowest energy that is looked at, so no onset is given. A clear window, in which it stays under 1 just above the plasmon, is looked for only where the plasmon lies under 5 eV.", "At 633 nm, by axis, ε is −4.8 + 17i across c and −13 + 17i along c. Depending on the polarisation, it reflects 57% across c and 69% along c, a contrast of 12 points.", "The absorption of a small sphere of it in water has no strong, clear peak between 0.5 and 5 eV, but rises to 53 μm² per μm³ by 5 eV. The sphere's plasmon needs ε₁ near −3.5 and a small ε₂.", "From 0.3 eV, the lowest energy that is looked at, to 0.36 eV the crystal is hyperbolic: ε₁ is negative for one polarisation and positive for another, and in both larger in size than ε₂. The loss matters least at 0.30 eV, where ε is −205 + 112i across c and 88 + 62i along c. Its upper end is set by the positive ε₁, and just beyond it ε is 81 + 84i along c."]}, "run_times": {"this_property": ["r²SCAN single point with independent-particle optics (10 atoms, 294 k-points, 147-point k-mesh for the optics, 163 bands, k·p interpolation between the k-points): 2.0 min on 4 vCPUs (AMD EPYC)."]}}